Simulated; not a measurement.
{"formula": "Na2SbF5", "space_group": "P2_12_12_1", "property": "band gap", "method": {"name": "HSE06, without phonons or spin–orbit coupling, but for the values that name the coupling", "program": "dft"}, "notes": ["HSE06's band edges were sought on its k-mesh, at points where the ground state's bands lie at or near their edges, and where its own levels pointed to a narrower gap. So a place that symmetry doesn't fix is usually taken from those bands, and is only rough.", "The change that spin–orbit coupling makes to the gap is from HSE06 made self-consistent with it.", "Coordinates of k are in the reciprocal axes of the conventional cell."], "caution": "The crystal's structure or ground state is in some doubt; see the notes after the results.", "structure": {"cell": {"a": 5.414, "b": 8.092, "c": 11.098}, "sites": [["Na", "4a", 0.0027, 0.1103, 0.2385], ["Na", "4a", 0.0799, 0.6447, 0.9352], ["Sb", "4a", 0.0128, 0.0766, 0.8797], ["F", "4a", 0.1135, -0.0015, 0.7091], ["F", "4a", 0.1384, 0.5554, 0.4475], ["F", "4a", 0.1811, 0.36, 0.2058], ["F", "4a", 0.1735, 0.3627, 0.627], ["F", "4a", 0.2185, 0.1022, 0.4259]], "relaxed_in": "r²SCAN", "starting_structure": "a calculated one from the Materials Project"}, "values": {"band_gap_eV": 6.24, "gap_type": "indirect, but nearly direct", "valence_top_at": "near k = (0.42, 0, 0)", "conduction_bottom_at": "zone-boundary point k = (0.5, 0, 0.5)", "least_direct_gap_eV": 6.26, "least_direct_gap_at": "zone-boundary point k = (0.5, 0, 0.5)", "band_gap_with_spin_orbit_eV": 6.21, "least_direct_gap_with_spin_orbit_eV": 6.23}, "ground_state": {"method": "r²SCAN", "program": "dft", "energy_above_hull_meV_per_atom": 0, "band_gap_eV": 5.4, "band_gap_with_spin_orbit_eV": 5.36, "magnetic_order": "none"}, "notes_on_the_results": {"notes": ["At their nearest, the two edges' k-points lie 0.30 Å⁻¹ apart.", "The remaining notes are on the crystal's structure and ground state.", "Learned potentials relaxed some other structures of this formula and put them higher, and DFT didn't calculate them, so one may still be lower."], "on_the_method": {"known_error": "In our tests on 19 halides to which it gave over 6 eV, HSE06 was 2 eV narrower than the measured gap on average."}}, "run_times": {"this_property": ["HSE06 single point with band energies, 2 runs (32 atoms): 31 s (12 k-points, bands at 2 k-points) and 69 s (18 k-points, bands at 9 k-points) on 16 vCPUs (AMD EPYC).", "HSE06+SOC single point with band energies (32 atoms, 12 k-points, bands at 2 k-points): 2.3 min on 32 vCPUs (AMD EPYC).", "Together these used 1.7 vCPU-hours."]}}